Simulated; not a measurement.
{"formula": "PuNI", "space_group": "P4/nmm", "property": "relaxed structure and formation energy", "method": {"name": "r²SCAN+rVV10", "program": "dft", "known_error": "On compounds of Pa to Cm in our tests, with or without rVV10, it missed over 50 measured formation enthalpies by 0.07 to 0.08 eV per atom and 147 volumes by 2.2% on average."}, "notes": ["A learned potential took the relaxation's first steps, and DFT finished it. No distortion of lower symmetry was looked for, except any that an order of spins or orbitals brings, so the crystal may be unstable against one.", "In our tests the cohesive energies of Th to Cm missed by up to 1 eV per atom.", "The density takes Pu's mass number as 244.", "A partly filled 5f shell has several states in r²SCAN, and a calculation can end in one that is up to 0.1 eV per atom above the lowest, with another gap and another ranking of the magnetic orders.", "The moments on plutonium are the spins alone, without the orbital moment, which opposes the spin and is usually as large or larger. The real moments on plutonium, and their order, may be quite different, or they may vanish.", "Plutonium has no stable isotope, so this crystal is radioactive.", "The calculation leaves out spin–orbit coupling, which may narrow its gap.", "r²SCAN+rVV10 can choose the wrong magnetic order, or give one to a crystal that really has none."], "caution": "Some of these results are doubtful; see the notes after them.", "values": {"formation_energy_eV_per_atom": -1.575, "cohesive_energy_eV_per_atom": 4.89, "band_gap_eV": 0.08, "gap_is_direct": false, "least_direct_gap_eV": 0.42, "density_g_per_cm3": 8.98, "volume_Å3_per_atom": 23.72, "magnetic_order": "ferromagnetic", "kind_of_order_is_decided_in_this_method": false, "net_moment_μB_per_formula_unit": 4.0, "dimensions_of_bonding": 2, "is_polar": false, "nearest_neighbours_Å": {"Pu–N": 2.26, "Pu–I": 3.38}, "neighbours": {"Pu": "4 N at 2.26 Å and 4 I at 3.38 Å [PuN₄I₄ square antiprism; 1 more I at 4.09 Å]", "N": "4 Pu at 2.26 Å", "I": "4 Pu at 3.38 Å"}, "shortest_distances_of_other_pairs_Å": {"Pu–Pu": 3.55}}, "structure": {"origin_choice": 2, "cell": {"a": 3.951, "c": 9.115}, "sites": [["Pu", "2c", 0.25, 0.25, 0.1203], ["N", "2a", 0.75, 0.25, 0], ["I", "2c", 0.25, 0.25, 0.6718]], "relaxed_in": "r²SCAN+rVV10", "before_relaxation": {"source": "a calculated one, made by putting other elements into a structure from the Materials Project or the Crystallography Open Database and relaxing it with the learned potential PET-OMat", "space_group": "P4/nmm", "origin_choice": 2, "cell": {"a": 3.905, "c": 9.868}, "sites": [["Pu", "2c", 0.25, 0.25, 0.1119], ["N", "2a", 0.75, 0.25, 0], ["I", "2c", 0.25, 0.25, 0.6898]]}}, "notes_on_the_results": {"notes": ["Through its 4 N and 4 I, Pu shares faces with 4 Pu, edges with 4 Pu, and corners with 4 Pu.", "The strongest bonds, judged by their lengths, form layers, and the shortest contact between those is I–I at 4.20 Å.", "The formation energy is relative to distorted δ-Pu (not its usual form, antiferromagnetic in r²SCAN+rVV10, unlike the real metal), N₂ molecules and solid I₂.", "No energy above the hull was calculated in this method.", "The magnetic order is undecided, since the lowest states are too close to rank with confidence.", "An order of the f orbitals shifts atoms by up to 0.03 Å, which is averaged out in the structure that is given. Before that averaging, Pu has 4 N (1 at 2.21, 2 at 2.26 and 1 at 2.31 Å).", "The band gap is indirect, from A to Γ. Both edges of the gap belong to the majority spin. The least direct gap within one spin lies at a point near k = (0.39, 0.35, 0.5). r²SCAN puts the filled 5f levels of plutonium too high and the empty ones too low, so the real gap may be much wider than r²SCAN's, as it was by 1.5 to 2 eV in our tests of three dioxides. Here k is in the reciprocal axes of the conventional cell.", "The f electrons can settle in several states here, and a plain start needn't reach the lowest. So after a first relaxation and search of the magnetic orders, the DFT code searched for it, on coarse settings and with no symmetry imposed. The r²SCAN+rVV10 structure and order were then found again, starting from that search's orbitals, which may have less symmetry than the structure that is given. A lower state may still exist, as in a larger cell. Each search of the orbitals was also tried with a negligible U, of 10⁻⁶ eV, which can change where it ends. The crystal isn't compared with competing phases, since their orbitals weren't searched in that way. The ground state wasn't run with spin–orbit coupling, since such a run can't be started from chosen orbitals here."]}, "run_times": {"relaxation_and_ground_state": ["r²SCAN+rVV10 single point, 24 runs (spin-polarised): from 18 s (6 atoms, 72 k-points) to 34 min (24 atoms, 64 k-points, light settings) on 4 vCPUs, summing to 2.7 h.", "r²SCAN+rVV10 single point, 5 runs (spin-polarised, light settings): from 17 s (12 atoms, 128 k-points) to 4.2 min (24 atoms, 64 k-points) on 16 vCPUs, summing to 6.5 min.", "r²SCAN+rVV10 single point, 2 runs (6 atoms, spin-polarised): 2.1 min (128 k-points) and 26 min (1,024 k-points) on 8 vCPUs (Intel Xeon).", "r²SCAN+rVV10 relaxation, 10 runs (spin-polarised): from 29 s (6 atoms, 256 k-points, 2 steps) to 18 min (12 atoms, 324 k-points, 2 steps) on 16 vCPUs, summing to 40 min.", "r²SCAN+rVV10 relaxation, 3 runs (6 atoms, spin-polarised): from 39 min (648 k-points, 5 steps) to 56 min (600 k-points, 5 steps) on 4 vCPUs (Intel Xeon), summing to 2.3 h.", "r²SCAN+rVV10 search for the lowest filling of the orbitals, 2 runs (6 atoms, 16 k-points, spin-polarised, light settings): 27 to 80 s each on 8 vCPUs (Intel Xeon).", "r²SCAN+rVV10 search for the lowest filling of the orbitals, 4 runs (spin-polarised, light settings): from 33 s (6 atoms, 16 k-points) to 1.8 min (12 atoms, 12 k-points) on 4 vCPUs (Intel Xeon), summing to 4.7 min.", "r²SCAN+rVV10 single point with band energies, 3 runs (6 atoms, 648 k-points, spin-polarised): from 22 min (bands at 10 k-points) to 27 min (bands at 463 k-points) on 4 vCPUs (Intel Xeon), summing to 73 min.", "Together these used 42 vCPU-hours."]}}